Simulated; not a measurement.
{"formula": "AuCrS2", "space_group": "R3m", "property": "Mössbauer parameters", "of": {"nucleus": "197Au"}, "method": {"name": "r²SCAN", "program": "dft", "known_error": "Those of linear gold(I) were 11 to 38% too small, and those of square-planar gold(III) up to 1.9 mm/s off, most of all where the measured one is near zero. These runs use the DFT code's usual PAW data, as the ground state did."}, "notes": ["The hyperfine field rests on the calculated magnetic order, leaves out its orbital and dipolar parts, which can be as large, and isn't given as a value. It has hardly been tested at this nucleus, and may be several times off.", "Spin–orbit coupling is left out, which can move the gradients at and beside Au. In our tests it moved some heavy elements' by next to nothing, and Bi's in Bi₂Se₃ by over half.", "The gradients are those of the magnetic state, whose order, uneven filling of the orbitals or slight distortion can give a site a gradient or an asymmetry that the structure's symmetry forbids.", "The line was fitted to shifts from −1.47 to +2.45 mm/s, so one outside that range may be further off.", "The remaining notes are on the crystal's structure and ground state.", "A real form can lie above another if it is made at high pressure or temperature. DFT can also misrank two forms, as r²SCAN puts rutile above anatase, and hcp Co above bcc.", "With spin–orbit coupling a gap in r²SCAN is usually too narrow, so it needn't be nearer the real one than the gap without.", "r²SCAN can choose the wrong magnetic order, or give one to a crystal that really has none."], "caution": "The crystal's structure or ground state is in some doubt; see the notes after the results.", "structure": {"cell": {"a": 3.523, "c": 20.224}, "sites": [["Au", "3a", 0, 0, 0], ["Cr", "3a", 0, 0, 0.1577], ["S", "3a", 0, 0, 0.4248], ["S", "3a", 0, 0, 0.886]], "relaxed_in": "r²SCAN", "starting_structure": "a guess, made by putting other elements into another crystal's structure, and relaxing or resizing it with learned potentials"}, "values": {"sites": {"Au": {"isomer_shift_mm_per_s": null, "quadrupole_splitting_mm_per_s": -2.39, "Vzz_1e21_V_per_m2": -22.6, "asymmetry": 0, "Vzz_axis": "along c (towards a neighbouring S)", "contact_hyperfine_field_T": null}}}, "ground_state": {"method": "r²SCAN", "program": "dft", "energy_above_hull_meV_per_atom": 176, "magnetic_order": "antiferromagnetic"}, "notes_on_the_results": {"notes": ["The parameters are for atoms at rest. Velocities are for the γ ray of 77.3 keV. The splitting has the sign of eQVzz, for the ground level's tabulated quadrupole moment Q of +547 mb (Stone, IAEA, INDC(NDS)-0833, 2021).", "At Au the isomer shift comes out as −1.84 mm/s.", "At Au the calculation gives a contact hyperfine field of size 52.5 T.", "By Löwdin's projections in the DFT code, Au's d orbitals hold 9.75 electrons, and dxy + dx²−y² − (dxz + dyz)/2 − dz² is +0.12, with z along the axis of Vzz. These counts move charge from anions to cations, so they compare only between sites with like neighbours, and to about 0.03 electron. A positive imbalance makes Vzz more positive, but uneven p orbitals, which aren't counted, often outweigh it.", "The isomer shift is against a source in Pt, from the density at the nucleus by a straight line that is fitted to the measured shifts of 12 sites. It misses those by nearly a fifth of their range, so the shift isn't given as a value.", "The remaining notes are on the crystal's structure and ground state.", "The crystal lies 176 meV per atom above another structure of this formula, a measured one (COD 1510099) in space group R-3m.", "Without a U, the gap in r²SCAN of a compound with moments on an open d shell can be several times too narrow."]}, "run_times": {"this_property": ["r²SCAN single point with electric field gradients (8 atoms, 289 k-points, spin-polarised): 21 s on 4 vCPUs (Intel Xeon).", "r²SCAN single point (8 atoms, 289 k-points, spin-polarised): 43 s on 4 vCPUs (AMD EPYC).", "Together these used 4.3 vCPU-minutes."]}}